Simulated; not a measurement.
{"formula": "Na3Hg2PdO6", "space_group": "C2/m", "property": "relaxed structure and formation energy", "method": {"name": "r²SCAN", "program": "dft", "known_error": "On oxides and halides in our tests, it missed measured formation enthalpies by 0.07 eV per atom and volumes by 1% on average. Its competing phases and elements may have used any of our builds. Put on one zero, their energies agreed within 0.13 meV per atom in nine of ten, but about one magnetic run in fifty ended in another state."}, "notes": ["A learned potential took the relaxation's first steps, and DFT finished it. No distortion of lower symmetry was looked for, except any that an order of spins or orbitals brings, so the crystal may be unstable against one.", "The values with spin–orbit coupling rest on a further run, with no atom moved and the spins started along c. All the others leave it out.", "The hull is built from a list of measured and predicted phases of these elements, in the same method. Most of those were relaxed by a learned potential and then loosely by DFT, which in a few left the potential's cell as it was.", "In our tests the cohesive energies of 22 transition metals missed by 0.4 eV per atom on average, and a compound carries its elements' errors in proportion.", "A label such as Na1 counts that element's sites, in the structure's order.", "The formation energy is relative to bcc Na, solid Hg, fcc Pd (ferromagnetic in r²SCAN, unlike the real metal; the moments lower that metal by about 10 meV per Pd atom) and O₂ molecules.", "Our list of phases has no other structure of this formula, so none was compared.", "Without a U, r²SCAN can turn an insulating oxide or halide with moments into a metal.", "r²SCAN can give a metal moments that are too large, or that the real one lacks, and can choose the wrong order."], "caution": "Some of these results are doubtful; see the notes after them.", "values": {"formation_energy_eV_per_atom": -0.907, "energy_above_hull_meV_per_atom": 72, "cohesive_energy_eV_per_atom": 3.02, "band_gap_eV": 0.0, "states_at_fermi_level_per_eV_per_atom": 0.17, "unenhanced_sommerfeld_coefficient_mJ_per_K2_per_mol_of_atoms": 0.4, "density_g_per_cm3": 7.3, "volume_Å3_per_atom": 12.74, "magnetic_order": "antiferromagnetic", "kind_of_order_is_decided_in_this_method": false, "net_moment_μB_per_formula_unit": 0.0, "formation_energy_with_spin_orbit_eV_per_atom": -0.91, "band_gap_with_spin_orbit_eV": 0.0, "states_at_fermi_level_with_spin_orbit_per_eV_per_atom": 0.18, "dimensions_of_bonding": 3, "is_polar": false, "nearest_neighbours_Å": {"Pd–O": 2.02, "Hg–O": 2.25, "Na–O": 2.3}, "neighbours": {"Na1": "6 O (4 at 2.30 and 2 at 2.91 Å) [NaO₆ octahedron, uneven bonds, angles 78 to 102°]", "Na2": "6 O (2 at 2.34, 2 at 2.41 and 2 at 2.54 Å) [NaO₆ octahedron, angles 74 to 99°]", "Hg": "6 O (2 at 2.25, 2 at 2.28 and 2 at 2.61 Å)", "Pd": "6 O at 2.02 Å [PdO₆ octahedron]", "O1": "1 Pd at 2.02 Å, 2 Hg at 2.28 Å and 3 Na (2 at 2.41 and 1 at 2.91 Å)", "O2": "1 Pd at 2.02 Å, 2 Hg at 2.25 and 2.61 Å and 3 Na (1 at 2.30, 1 at 2.34 and 1 at 2.54 Å)"}, "shortest_distances_of_other_pairs_Å": {"Na–Pd": 3.19, "Na–Hg": 3.19, "Hg–Pd": 3.2, "Na–Na": 3.25, "Hg–Hg": 3.35}, "lowest_mixture_of_other_formulas": [{"formula": "Na2PdO3", "space_group": "Fddd", "share_of_atoms": 0.5, "formation_energy_eV_per_atom": -1.252, "structure_is_by_analogy": true}, {"formula": "HgO", "space_group": "Pnma", "share_of_atoms": 0.25, "formation_energy_eV_per_atom": -0.403, "structure_is_from": "the Materials Project"}, {"formula": "Na2HgO2", "space_group": "I4/mmm", "share_of_atoms": 0.208, "formation_energy_eV_per_atom": -1.207, "structure_is_from": "the Materials Project"}, {"formula": "O2", "space_group": "C2/m", "share_of_atoms": 0.042, "formation_energy_eV_per_atom": -0.028, "structure_is_from": "the Materials Project"}], "energy_above_that_mixture_meV_per_atom": 72}, "structure": {"cell": {"a": 5.957, "b": 9.757, "c": 5.762, "beta": 114.04}, "sites": [["Na", "2a", 0, 0, 0], ["Na", "4g", 0, 0.3327, 0], ["Hg", "4h", 0, 0.1719, 0.5], ["Pd", "2d", 0, 0.5, 0.5], ["O", "4i", 0.2747, 0, 0.6832], ["O", "8j", 0.2079, 0.3519, 0.7335]], "relaxed_in": "r²SCAN", "before_relaxation": {"source": "a calculated one from the Alexandria database", "space_group": "C2/m", "cell": {"a": 6.043, "b": 9.963, "c": 5.838, "beta": 113.56}, "sites": [["Na", "2a", 0, 0, 0], ["Na", "4g", 0, 0.3336, 0], ["Hg", "4h", 0, 0.1714, 0.5], ["Pd", "2d", 0, 0.5, 0.5], ["O", "4i", 0.2769, 0, 0.6859], ["O", "8j", 0.2084, 0.3528, 0.7316]]}}, "notes_on_the_results": {"notes": ["The states at the Fermi level are averaged over about 0.1 eV. Its bands overlap so little that this average may be what gives it most of them, so they and the Sommerfeld coefficient are only rough.", "Through its 6 O, each Na shares edges with 6 Na, 4 Hg and 2 Pd, and corners with 4 Hg and 2 Pd. Through its 6 O, Hg shares edges with 6 Na, 3 Hg and 3 Pd, and corners with 6 Na. Through its 6 O, Pd shares edges with 6 Na and 6 Hg, and corners with 6 Na.", "The magnetic order is undecided, since the lowest states are too close to rank with confidence.", "Any gap is under 0.05 eV, as the valence and conduction bands touch or nearly do. They are at most 0.01 eV apart.", "With spin–orbit coupling any gap is at most 0.01 eV."]}, "run_times": {"relaxation_and_ground_state": ["The learned potential PET-MAD, first guess at the structure, which DFT may not use (12 atoms): 10 s on 4 vCPUs (Intel Xeon).", "r²SCAN single point, 7 runs (12 atoms): from 9 s (5×5×5 k-mesh, light settings) to 52 s (5×5×5 k-mesh, spin-polarised, light settings) on 4 vCPUs (Intel Xeon), summing to 2.3 min.", "r²SCAN single point, 15 runs (spin-polarised): from 6 s (24 atoms, 75 k-points, light settings) to 43 s (24 atoms, 90 k-points, light settings) on 16 vCPUs, summing to 5.3 min.", "r²SCAN relaxation (12 atoms, 256 k-points, spin-polarised, 6 steps): 32 s on 16 vCPUs (Intel Xeon).", "r²SCAN single point with band energies, 3 runs (24 atoms, 324 k-points, spin-polarised): from 20 s (bands at 59 k-points) to 53 s (bands at 51 k-points) on 16 vCPUs, summing to 1.8 min.", "r²SCAN single point with density of states (24 atoms, 75 k-points, 600-point k-mesh for the density of states, spin-polarised): 80 s on 16 vCPUs (Intel Xeon).", "r²SCAN+SOC single point with density of states (24 atoms, 75 k-points, 600-point k-mesh for the density of states): 20 min on 16 vCPUs (Intel Xeon).", "r²SCAN+SOC single point with band energies (24 atoms, 75 k-points, bands at 13 k-points): 1.7 min on 16 vCPUs (Intel Xeon).", "Together these used 8.4 vCPU-hours."]}}